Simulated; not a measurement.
{"series": "Core levels of the products of the adsorption of water and the alcohols, ROH, on bare AlN(10-10)", "what_changes": "the group R", "about": "These values are gathered from the members' own records, and the series may have further members that aren't given here. A pair of members is compared in the methods that have both. The methods disagree on it if two put it in opposite orders, each by more than any stated margin, and it's otherwise too close to tell if one is within that margin. Signs are counted likewise. A percentage is null where the mean size is within the margin. Agreement between methods doesn't show that they're right.", "quantities": [{"quantity": "O 1s binding energy from the clean face's vacuum level, in eV", "methods_and_checks": ["Plane-wave PAW DFT in VASP 6.6.1, as the difference of total energies with and without a core hole, corrected on a surface for the hole's periodic images. Each functional takes the same structure, which r²SCAN+rVV10 in our DFT code relaxed, mostly from a learned potential's proposal. Each element's binding energies are tied to one measured line, so the functionals' agreement on their size shows little, and it's their changes between members that test them. The runs have a frozen core, and on our test molecules r²SCAN's 2p shifts of Al, Si, P and S were on average 6 to 7% larger than all-electron PySCF's, by up to 0.6 eV, and some metals' were off by as large a share or more. A small shift whose initial- and final-state parts nearly cancel can be off by a larger one. A member with unlike atoms of an element gives the sort that its note names. Unless the quantity names an element, that atom can be of another element from one member to the next, as the one that binds comes first. Outside metals each face has its own zero, its vacuum level, so a change of binding energy between faces includes that of their potentials, and spectra wouldn't show it as it stands. Members can differ in their site and coverage, and their own records have the known errors."], "members": [{"member": "H2O", "note": "1s of O in OH, bonded to H, and to Al of the surface; its sort is unchecked against measurements", "r²SCAN": 535.62, "HSE06": 535.54, "PBEsol": 535.69}, {"member": "MeOH", "note": "1s of O in CH3O, bonded to C, and to Al of the surface; its sort is unchecked against measurements", "r²SCAN": 535.44, "HSE06": 535.36, "PBEsol": 535.58}, {"member": "EtOH", "note": "1s of O in C2H5O, bonded to C, and to Al of the surface; its sort is unchecked against measurements", "r²SCAN": 535.57, "HSE06": 535.48, "PBEsol": 535.71}, {"member": "iPrOH", "note": "1s of O in C3H7O, bonded to C, and to Al of the surface; its sort is unchecked against measurements", "r²SCAN": 535.43, "HSE06": 535.33, "PBEsol": 535.56}], "agreement": {"margin": 0.1, "all methods": {"on_each_member's_sign": {"agree": 4, "disagree": 0}, "on_each_pair's_order": {"agree": 4, "disagree": 0, "too_close_to_tell": 2}}, "HSE06 against r²SCAN": {"on_each_member's_sign": {"agree": 4, "disagree": 0}, "on_each_pair's_order": {"agree": 4, "disagree": 0, "too_close_to_tell": 2}, "mean_difference": -0.0875, "mean_absolute_difference_as_percent_of_the_mean_size": 0.0, "mean_absolute_difference_in_changes_between_members_as_percent_of_their_mean_size": 10.0}, "PBEsol against r²SCAN": {"on_each_member's_sign": {"agree": 4, "disagree": 0}, "on_each_pair's_order": {"agree": 4, "disagree": 0, "too_close_to_tell": 2}, "mean_difference": 0.12, "mean_absolute_difference_as_percent_of_the_mean_size": 0.0, "mean_absolute_difference_in_changes_between_members_as_percent_of_their_mean_size": 31.4}}}, {"quantity": "shift of the named atom's line from the free molecule's, in eV", "methods_and_checks": ["Plane-wave PAW DFT in VASP 6.6.1, as the difference of total energies with and without a core hole, corrected on a surface for the hole's periodic images. Each functional takes the same structure, which r²SCAN+rVV10 in our DFT code relaxed, mostly from a learned potential's proposal. Each element's binding energies are tied to one measured line, so the functionals' agreement on their size shows little, and it's their changes between members that test them. The runs have a frozen core, and on our test molecules r²SCAN's 2p shifts of Al, Si, P and S were on average 6 to 7% larger than all-electron PySCF's, by up to 0.6 eV, and some metals' were off by as large a share or more. A small shift whose initial- and final-state parts nearly cancel can be off by a larger one. A member with unlike atoms of an element gives the sort that its note names. Unless the quantity names an element, that atom can be of another element from one member to the next, as the one that binds comes first. Outside metals each face has its own zero, its vacuum level, so a change of binding energy between faces includes that of their potentials, and spectra wouldn't show it as it stands. Members can differ in their site and coverage, and their own records have the known errors."], "members": [{"member": "H2O", "note": "1s of O in OH, bonded to H, and to Al of the surface; counted from free H2O's O bonded to 2 H; its sort is unchecked against measurements", "r²SCAN": -4.28, "HSE06": -4.36, "PBEsol": -4.21}, {"member": "MeOH", "note": "1s of O in CH3O, bonded to C, and to Al of the surface; counted from free MeOH's O bonded to H and C; its sort is unchecked against measurements", "r²SCAN": -3.66, "HSE06": -3.74, "PBEsol": -3.6}, {"member": "EtOH", "note": "1s of O in C2H5O, bonded to C, and to Al of the surface; counted from free EtOH's O bonded to H and C; its sort is unchecked against measurements", "r²SCAN": -3.19, "HSE06": -3.28, "PBEsol": -3.13}, {"member": "iPrOH", "note": "1s of O in C3H7O, bonded to C, and to Al of the surface; counted from free iPrOH's O bonded to H and C; its sort is unchecked against measurements", "r²SCAN": -3.07, "HSE06": -3.16, "PBEsol": -3.0}], "agreement": {"margin": 0.1, "all methods": {"on_each_member's_sign": {"agree": 4, "disagree": 0}, "on_each_pair's_order": {"agree": 6, "disagree": 0}}, "HSE06 against r²SCAN": {"on_each_member's_sign": {"agree": 4, "disagree": 0}, "on_each_pair's_order": {"agree": 6, "disagree": 0}, "mean_difference": -0.085, "mean_absolute_difference_as_percent_of_the_mean_size": 2.4, "mean_absolute_difference_in_changes_between_members_as_percent_of_their_mean_size": 1.0}, "PBEsol against r²SCAN": {"on_each_member's_sign": {"agree": 4, "disagree": 0}, "on_each_pair's_order": {"agree": 6, "disagree": 0}, "mean_difference": 0.065, "mean_absolute_difference_as_percent_of_the_mean_size": 1.8, "mean_absolute_difference_in_changes_between_members_as_percent_of_their_mean_size": 1.0}}}, {"quantity": "shift from the substrate's own line, of a surface atom that the species has changed, in eV", "methods_and_checks": ["Plane-wave PAW DFT in VASP 6.6.1, as the difference of total energies with and without a core hole, corrected on a surface for the hole's periodic images. Each functional takes the same structure, which r²SCAN+rVV10 in our DFT code relaxed, mostly from a learned potential's proposal. Each element's binding energies are tied to one measured line, so the functionals' agreement on their size shows little, and it's their changes between members that test them. The runs have a frozen core, and on our test molecules r²SCAN's 2p shifts of Al, Si, P and S were on average 6 to 7% larger than all-electron PySCF's, by up to 0.6 eV, and some metals' were off by as large a share or more. A small shift whose initial- and final-state parts nearly cancel can be off by a larger one. A member with unlike atoms of an element gives the sort that its note names. Unless the quantity names an element, that atom can be of another element from one member to the next, as the one that binds comes first. Outside metals each face has its own zero, its vacuum level, so a change of binding energy between faces includes that of their potentials, and spectra wouldn't show it as it stands. Members can differ in their site and coverage, and their own records have the known errors."], "members": [{"member": "H2O", "note": "2p3/2 of surface Al bonded to 3 N, and to O of the species; its sort is unchecked against measurements", "r²SCAN": 0.3, "HSE06": 0.32, "PBEsol": 0.28}, {"member": "MeOH", "note": "2p3/2 of surface Al bonded to 3 N, and to O of the species; its sort is unchecked against measurements", "r²SCAN": 0.31, "HSE06": 0.34, "PBEsol": 0.28}, {"member": "EtOH", "note": "2p3/2 of surface Al bonded to 3 N, and to O of the species; its sort is unchecked against measurements", "r²SCAN": 0.37, "HSE06": 0.39, "PBEsol": 0.34}, {"member": "iPrOH", "note": "2p3/2 of surface Al bonded to 3 N, and to O of the species; its sort is unchecked against measurements", "r²SCAN": 0.35, "HSE06": 0.37, "PBEsol": 0.32}], "agreement": {"margin": 0.1, "all methods": {"on_each_member's_sign": {"agree": 4, "disagree": 0}, "on_each_pair's_order": {"agree": 0, "disagree": 0, "too_close_to_tell": 6}}, "HSE06 against r²SCAN": {"on_each_member's_sign": {"agree": 4, "disagree": 0}, "on_each_pair's_order": {"agree": 0, "disagree": 0, "too_close_to_tell": 6}, "mean_difference": 0.0225, "mean_absolute_difference_as_percent_of_the_mean_size": 6.8, "mean_absolute_difference_in_changes_between_members_as_percent_of_their_mean_size": null}, "PBEsol against r²SCAN": {"on_each_member's_sign": {"agree": 4, "disagree": 0}, "on_each_pair's_order": {"agree": 0, "disagree": 0, "too_close_to_tell": 6}, "mean_difference": -0.0275, "mean_absolute_difference_as_percent_of_the_mean_size": 8.3, "mean_absolute_difference_in_changes_between_members_as_percent_of_their_mean_size": null}}}, {"quantity": "C 1s binding energy from the clean face's vacuum level, in eV", "methods_and_checks": ["Plane-wave PAW DFT in VASP 6.6.1, as the difference of total energies with and without a core hole, corrected on a surface for the hole's periodic images. Each functional takes the same structure, which r²SCAN+rVV10 in our DFT code relaxed, mostly from a learned potential's proposal. Each element's binding energies are tied to one measured line, so the functionals' agreement on their size shows little, and it's their changes between members that test them. The runs have a frozen core, and on our test molecules r²SCAN's 2p shifts of Al, Si, P and S were on average 6 to 7% larger than all-electron PySCF's, by up to 0.6 eV, and some metals' were off by as large a share or more. A small shift whose initial- and final-state parts nearly cancel can be off by a larger one. A member with unlike atoms of an element gives the sort that its note names. Unless the quantity names an element, that atom can be of another element from one member to the next, as the one that binds comes first. Outside metals each face has its own zero, its vacuum level, so a change of binding energy between faces includes that of their potentials, and spectra wouldn't show it as it stands. Members can differ in their site and coverage, and their own records have the known errors."], "members": [{"member": "MeOH", "note": "1s of C in CH3O, bonded to 3 H and O; its sort is unchecked against measurements", "r²SCAN": 290.41, "HSE06": 290.4, "PBEsol": 290.38}, {"member": "EtOH", "note": "1s of C in C2H5O, bonded to 2 H, O and C; its sort is unchecked against measurements", "r²SCAN": 290.89, "HSE06": 290.88, "PBEsol": 290.88}, {"member": "iPrOH", "note": "1s of C in C3H7O, bonded to H, O and 2 C; its sort is unchecked against measurements", "r²SCAN": 290.91, "HSE06": 290.91, "PBEsol": 290.94}], "agreement": {"margin": 0.1, "all methods": {"on_each_member's_sign": {"agree": 3, "disagree": 0}, "on_each_pair's_order": {"agree": 2, "disagree": 0, "too_close_to_tell": 1}}, "HSE06 against r²SCAN": {"on_each_member's_sign": {"agree": 3, "disagree": 0}, "on_each_pair's_order": {"agree": 2, "disagree": 0, "too_close_to_tell": 1}, "mean_difference": -0.00667, "mean_absolute_difference_as_percent_of_the_mean_size": 0.0, "mean_absolute_difference_in_changes_between_members_as_percent_of_their_mean_size": 2.0}, "PBEsol against r²SCAN": {"on_each_member's_sign": {"agree": 3, "disagree": 0}, "on_each_pair's_order": {"agree": 2, "disagree": 0, "too_close_to_tell": 1}, "mean_difference": -0.00333, "mean_absolute_difference_as_percent_of_the_mean_size": 0.0, "mean_absolute_difference_in_changes_between_members_as_percent_of_their_mean_size": 12.0}}}]}